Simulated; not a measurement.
{"formula": "Cs3Rb2CuSb2", "space_group": "R-3m", "property": "refractive index and optical absorption", "method": {"name": "r²SCAN+rVV10 by independent particles, moved to HSE06's gap, without excitons, local fields, phonons or spin–orbit coupling", "program": "dft", "known_error": "In our tests on 54 crystals with direct gaps over 1.2 eV, it missed the refractive index measured below the gap by 3% on average, while Abbe numbers were about a quarter too high, and absorption near the edge was often only half the measured."}, "notes": ["If p, d or f levels of Sb form a band edge, spin–orbit coupling mixes them, which can brighten a weak or forbidden transition, though not one that parity forbids, and can shrink the spread between polarisations.", "The onsets share the error of HSE06's gap. In our tests on 80 compounds of Cu or Ag, HSE06 missed the measured gap by 0.35 eV on average, and was usually too narrow.", "Coordinates of k are in the reciprocal axes of the conventional cell.", "The remaining notes are on the crystal's structure and ground state.", "Without spin–orbit coupling, a narrow gap in r²SCAN+rVV10 of a compound of Sb, Te, Hg or Tl can be too wide as well as too narrow."], "caution": "Some of these results are doubtful; see the notes after them.", "values": {"refractive_index_at_long_wavelengths": 2.55, "electronic_permittivity": 6.48, "refractive_index_at_589_nm": 3.47, "refractive_index_at_589_nm_by_polarisation": {"across c": 3.09, "along c": 4.14}, "birefringence_at_long_wavelengths": 0.304, "birefringence_at_589_nm": 1.049, "abbe_number": null, "onset_of_direct_absorption_at_1_per_μm_eV": 1.85, "onset_above_band_gap_eV": 0.47, "onset_of_direct_absorption_at_10_per_μm_eV": 2.2, "direct_absorption_at_589_nm_per_μm": 3.3, "efficiency_of_an_ideal_solar_cell_0.5_μm_thick_by_direct_absorption_percent": 17.5}, "structure": {"cell": {"a": 6.281, "c": 29.402}, "sites": [["Cs", "3a", 0, 0, 0], ["Cs", "6c", 0, 0, 0.284], ["Rb", "6c", 0, 0, 0.1402], ["Cu", "3b", 0, 0, 0.5], ["Sb", "6c", 0, 0, 0.4161]], "relaxed_in": "r²SCAN+rVV10", "starting_structure": "a calculated one from the Open Quantum Materials Database"}, "ground_state": {"method": "r²SCAN+rVV10", "program": "dft", "energy_above_hull_meV_per_atom": 38, "magnetic_order": "none"}, "notes_on_the_results": {"notes": ["Every transition is moved up by 0.35 eV, which makes the least direct gap 1.81 eV, as in HSE06. The band gap in HSE06 is 1.38 eV, and without phonons nothing is absorbed between the two.", "The transition across r²SCAN+rVV10's least direct gap, at the zone-boundary point k = (0.5, 0, 0.5), is weak: its Kane energy 2|p|²/m is 0.52 eV, as a mean over polarisations (0.79 across c and 0.00 along c). The first transition at that point whose mean Kane energy is 1 eV or more lies 1.29 eV higher.", "Some polarisation reaches 1 per μm at 1.83 eV, and at 2.10 eV all of them do, a spread of 0.27 eV. By axis, it is first reached at 1.83 eV across c and 2.10 eV along c.", "Up to 9 eV, the mean ε₂, smoothed by 0.1 eV, has peaks of 8.9 at 2.8 eV and 9.5 at 3.6 eV.", "Light of 589 nm lies above the direct gap, so the index there is the real part of a complex one, which we haven't tested and which can change fast with the wavelength. The mean index rises by 0.2497 from 656 to 486 nm, for an Abbe number of 10.0, which doesn't count, since the crystal absorbs at or near those wavelengths.", "Sunlight (AM1.5G) offers 33.5 mA/cm² above the band gap of 1.38 eV, of which a film 500 nm thick on a mirror, with no reflection at its front, absorbs 17.7 by direct transitions. With only the radiative loss of a perfect absorber with that gap, a film's efficiency would be 17.5%. With so indirect a gap a real film also absorbs with a phonon's help, as silicon does, and could be far more efficient.", "Spin–orbit coupling, which is left out, narrows the least direct gap by 0.10 eV, and may move the onsets by as much.", "The remaining notes are on the crystal's structure and ground state.", "The crystal lies 38 meV per atom above another structure of this formula, one from OQMD in space group R-3m too but with its atoms arranged differently."]}, "run_times": {"this_property": ["HSE06 single point with band energies (8 atoms, 49 k-points, bands at 3 k-points): 40 s on 16 vCPUs (Intel Xeon).", "r²SCAN+rVV10 single point with independent-particle optics (8 atoms, 49 k-points, 103 bands, k·p interpolation between the k-points): 80 s on 4 vCPUs (Intel Xeon).", "r²SCAN+rVV10 single point with independent-particle optics (8 atoms, 49 k-points, 1 k-point for the optics, 15 empty bands): 40 s on 4 vCPUs (Intel Xeon).", "Together these used 19 vCPU-minutes."]}}